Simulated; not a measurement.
{"formula": "BiInTa2O8", "space_group": "P-1", "property": "band gap under pressure", "method": {"name": "r²SCAN, from cells of slightly less and more volume with the shape and atoms relaxed, at 0 K", "program": "dft", "known_error": "In our tests of r²SCAN on nine mostly stiff crystals without moments, the gap's dE/d ln V was on average 1.0 eV from the measured one and its dE/dP 7 meV per GPa, though a soft crystal's error per GPa can be many times that."}, "notes": ["The slopes leave out spin–orbit coupling, which can change them.", "The remaining notes are on the crystal's structure and ground state.", "With spin–orbit coupling a gap in r²SCAN is usually too narrow, so it needn't be nearer the real one than the gap without."], "caution": "Some of these results are doubtful; see the notes after them.", "structure": {"cell": {"a": 5.368, "b": 7.6, "c": 7.643, "alpha": 100.68, "beta": 91.41, "gamma": 91.85}, "sites": [["Bi", "2i", 0.2477, 0.12, 0.3693], ["In", "2i", 0.2186, 0.1818, 0.8665], ["Ta", "2i", 0.2519, 0.6791, 0.8255], ["Ta", "2i", 0.2788, 0.654, 0.3196], ["O", "2i", 0.0241, 0.8347, 0.3746], ["O", "2i", 0.0694, 0.4429, 0.2918], ["O", "2i", 0.0891, 0.906, 0.8213], ["O", "2i", 0.1317, 0.6782, 0.0596], ["O", "2i", 0.3647, 0.6714, 0.5643], ["O", "2i", 0.4114, 0.4376, 0.8009], ["O", "2i", 0.4313, 0.199, 0.1037], ["O", "2i", 0.4912, 0.8877, 0.3154]], "relaxed_in": "r²SCAN", "starting_structure": "a calculated one from the Alexandria database"}, "values": {"gap_slope_with_pressure_meV_per_GPa": null, "gap_slope_with_log_volume_eV": null, "least_direct_gap_slope_with_log_volume_eV": null, "hydrostatic_bulk_modulus_GPa": 146}, "ground_state": {"method": "r²SCAN", "program": "dft", "energy_above_hull_meV_per_atom": 29, "band_gap_eV": 3.61, "band_gap_with_spin_orbit_eV": 3.47, "magnetic_order": "none"}, "notes_on_the_results": {"notes": ["With 2% less and more volume (steps of 0.02 in ln V), and the shape and atoms relaxed, the pressure changes by +3.10 and −2.74 GPa, which is a bulk modulus of 146 GPa. Each 1% of volume changes a by 0.25%, b by 0.40% and c by 0.37%, and the angles too.", "The r²SCAN gap changes by −4 meV when squeezed and by −23 meV when stretched. Those make no single slope. The squeezed side alone gives a dE/d ln V of 0.20 eV and the stretched side −1.13, and neither counts as a result.", "The least direct gap changes by −6 meV when squeezed and by −13 meV when stretched. Those make no single slope. The squeezed side alone gives a dE/d ln V of 0.28 eV and the stretched side −0.66, and neither counts as a result.", "The remaining notes are on the crystal's structure and ground state.", "Without spin–orbit coupling, a wide gap in r²SCAN of an oxide of Bi is typically within about 10% of the measured edge of absorption."]}, "run_times": {"this_property": ["r²SCAN relaxation in a fixed cell, 11 runs (24 atoms, 128 k-points): from 26 s (3 steps) to 79 s (6 steps) on 16 vCPUs, summing to 9.6 min.", "r²SCAN single point with band energies, 3 runs (24 atoms, 36 k-points): from 12 s (bands at 38 k-points) to 18 s (bands at 40 k-points) on 16 vCPUs (Intel Xeon), summing to 42 s.", "Together these used 2.7 vCPU-hours."]}}